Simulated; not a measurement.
{"formula": "Cu3VS4", "space_group": "P-43m", "property": "point defect", "of": {"defect": "S vacancy"}, "method": {"name": "HSE06 supercell at one k-point, with the atoms held where r²SCAN left them after a search in PBEsol, and corrected for its size", "program": "VASP 6.6.1, with our DFT code for the band gap and the permittivities, and pydefect 0.10.1 for the correction", "known_error": "Seven anion vacancies' levels were 0.5 eV from measured ones on average."}, "notes": ["Charges from +2 to 0 were calculated, in a supercell of 64 atoms whose images lie 10.8 Å apart. There, at one mean-value k-point, away from Γ, VASP relaxed six defect structures with PBEsol, and then, with r²SCAN, the best at each charge that the defect held. A relaxation stops, often at its first step in the second functional, once it is predicted to gain under 4 meV more in the first or 8 meV in the second, and that gain is counted. One that runs out of steps may have up to 50 meV left. The size correction (after Kumagai and Oba) uses a static permittivity of 7.2.", "The remaining notes are on the crystal's structure and ground state.", "r²SCAN puts Cu's and Ag's filled d levels too high, so such a compound's gap is typically 0.6 to 1.1 eV too narrow, and can close."], "caution": "Some of these results are doubtful; see the notes after them.", "values": {"host_band_gap_eV": 2.04, "stable_charges": [1, 0], "further_charges_may_be_stable": true, "transition_levels": [{"charges": "+1/0", "above_valence_band_eV": 0.76, "below_conduction_band_eV": 1.28}]}, "structure": {"cell": {"a": 5.375}, "sites": [["Cu", "3c", 0, 0.5, 0.5], ["V", "1b", 0.5, 0.5, 0.5], ["S", "4e", 0.2632, 0.2632, 0.2632]], "relaxed_in": "r²SCAN", "starting_structure": "a measured one from the Crystallography Open Database"}, "ground_state": {"method": "r²SCAN", "program": "our DFT code", "energy_above_hull_meV_per_atom": 0, "magnetic_order": "none"}, "notes_on_the_results": {"notes": ["VASP then ran HSE06 on two of the defect's structures and on the perfect cell, with the atoms held. Those are the states that were stable in r²SCAN or might become so, and the hybrid hasn't tested any other charge. The valence-band top is the perfect cell's highest level, moved by r²SCAN's step from its k-point to the true top, and the gap of 2.0 eV is HSE06's by our DFT code.", "As the Fermi level rises through the gap, the defect's charge goes from +1 to 0. (+1/0) lies 0.76 eV above the valence-band top and 1.28 eV below the conduction-band bottom. No negative state was found to be stable in the gap.", "Counting from the valence-band top, the study from r²SCAN's energies, in the same gap, has (+1/0) at 0.92 eV.", "At a charge of +1, with one unpaired electron and 75% of the atoms' spin on one V, its nearest V (at first 2.20 Å away) moves about 0.1 Å outwards, and its 3 nearest Cu (at first 2.29 Å away) move about 0.45 Å outwards. At a charge of 0, its nearest V (at first 2.20 Å away) moves about 0.2 Å outwards, and its 3 nearest Cu (at first 2.29 Å away) move about 0.05 Å outwards.", "No run was made at a negative charge, since the search stops where PBEsol shows no level of the defect's own for more electrons, so such a state isn't ruled out."]}, "run_times": {"this_property": ["Our DFT code, r²SCAN single point (8 atoms, 54 k-points): 7 s on 4 vCPUs (AMD EPYC).", "Our DFT code, HSE06 single point with band energies (8 atoms, 5×5×5 k-mesh, bands at 4 k-points): 64 s on 16 vCPUs (AMD EPYC).", "Our DFT code, r²SCAN single point with band energies (8 atoms, 128 k-points, bands at 4 k-points): 7 s on 4 vCPUs (AMD EPYC).", "Our DFT code, r²SCAN DFPT Γ-point phonons, permittivity and Born charges with their ground state (8 atoms, 5×5×5 k-mesh, further k-points of its own for the field's response): 19 s on 16 vCPUs (AMD EPYC).", "pydefect, finite-size charge corrections, 7 runs: 2 to 3 s each on 4 vCPUs (Intel Xeon), summing to 15 s.", "Its runs, timed or not, include those on the perfect crystal, and the semilocal search for the defect's structures."]}}